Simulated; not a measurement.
{"material": "amorphous SiO₂/largely crystalline HfO₂ with an oxide layer of 50% Sc and 50% Te", "family": "dipole layers between amorphous silica and largely crystalline hafnia", "design": {"dopant": "Sc", "codopant": "Te", "share": 50}, "added_cations_1e14_per_cm2": {"Sc": 3.63, "Te": 3.63}, "method": "Learned potentials made this structure. NEP89 quenched the two films, and PET-MAD relaxed them, and then, with every mass set to 25 u, melted the middle of the stack at 5000 K, held it at 3200 K for 4.5 ps, cooled it to 1400 K in 9 ps and then to 100 K, and relaxed it. r²SCAN at 500 eV (PAW, Γ point, dipole correction) then relaxed it for up to 12 steps, towards 0.12 eV/Å. Atoms tagged 0 stayed where the potentials put them, and those tagged 2 moved as one body. The undoped stacks' and crystalline oxides' values were calculated beforehand in the DFT code, with the same PAW files. A threshold shift is the vacuum step of a blank, which is the same stack with a layer of HfO₂, less this stack's.", "check_against_measurements": "This method missed its check: for six elements, differences between mean shifts were 0.32 V off, where 0.25 was allowed and predicting no change gives 0.44. That supports a large change's direction, and not its size. The other quantities are unchecked. Measured with Sc alone, in other stacks: −0.05 V for a whole film of its oxide, with fixed charge taken out (Adachi et al., ECS Transactions 11(4), 157, 2007). No measured shift was compared for Te.", "limits": "There is no silicon channel, gate metal or fixed charge, and the layer was put at the interface by hand. The potentials have no explicit long-range electrostatics. PET-MAD's energies favour large dipoles more than r²SCAN's do, so it probably exaggerates differences between layers. The slab's free faces can set its gap. The melt's height is fixed by an assumed volume for each oxide, which the added thickness mostly repeats.", "note": "This is one small glass. Its step scatters from glass to glass by 0.6 to 1.2 V, depending on the layer, so only the mean of many is a prediction. A state's shares are as the DFT code divides it among the atoms, and another division would give other shares.", "zero_of_the_shifts": "The blank only adds HfO₂ to HfO₂, which should shift nothing, yet its vacuum step lies 0.26 ± 0.05 V from that of the stack with no layer, for an unknown cause. So the zero of these shifts is unsure by about that much, and those from the blank were mostly more negative than the measured ones.", "threshold_shift_of_all_cells_V": {"mean": -0.511, "standard_error": 0.065, "cells": 126, "mean_from_the_stack_with_no_layer": -0.248}, "r2SCAN": {"vacuum_step_hafnia_less_silica_eV": -0.284, "slab_gap_eV": 3.774, "highest_filled_state_shares": {"Si": 0.0, "O": 0.95, "Hf": 0.05, "Te": 0.0, "Sc": 0.0}, "lowest_empty_state_shares": {"Si": 0.02, "O": 0.42, "Hf": 0.05, "Te": 0.46, "Sc": 0.04}, "threshold_shift_V": -1.494, "largest_force_left_eV_per_angstrom": 0.364, "dopants": {"Sc": {"effective_coordination_number": 5.57, "oxygen_bond_angstrom": 2.105, "share_of_its_oxygens_on_Si": 0.2, "share_of_its_oxygens_on_Hf": 0.8}, "Te": {"effective_coordination_number": 3.29, "oxygen_bond_angstrom": 1.919, "share_of_its_oxygens_on_Si": 0.36, "share_of_its_oxygens_on_Hf": 0.57}}, "Si_O_Si_bridges": 41, "oxygens_on_one_Si": 13, "O_O_bonds": 0}, "structure_from_the_learned_potentials": {"cell_angstrom": [10.5, 10.5, 29.0], "elements": "Si O O Si O O O O O O O O O O Si O O O O Si O Si O Si O O O Si O O Si O Si Si O O O O O Si O O Si Si Si Si Si O O O O O O Si Si O O O Si Si Si Si O O O O O O Si Si O O O O O Hf O O Hf Hf O O O Hf Hf O Hf O Hf O O Hf O O O O O O O O O O Hf Hf O Hf O Hf Hf Hf O O Hf O O O O O O O O Hf O O O O O O Hf O O Hf O Hf Hf O Hf O Hf Hf Hf O O O O Te Te O Sc Sc Sc Sc Te O O O O O O O O O O O Te O", "tags": "0110000011001011011111110101001001100110111010111110011011000011000001101222211212122212221112222212212111211111211122111211212112221111222121221111111111111111111111", "positions_angstrom": [[5.218, 5.362, 7.803], [3.376, 7.312, 10.552], [7.982, 3.888, 8.917], [4.324, 3.213, 5.915], [1.137, 1.319, 5.73], [6.629, 0.207, 5.933], [0.399, 10.289, 7.884], [4.559, 6.758, 7.244], [1.995, 3.536, 10.358], [3.964, 1.077, 14.201], [2.836, 3.386, 5.273], [2.194, 7.564, 6.46], [1.13, 8.373, 9.646], [7.838, 1.337, 8.05], [2.111, 2.383, 9.183], [3.651, 5.108, 11.681], [4.456, 1.588, 6.043], [9.625, 9.838, 9.879], [5.76, 6.679, 11.628], [10.398, 0.806, 13.661], [5.092, 5.473, 9.403], [4.384, 0.458, 9.524], [3.639, 1.853, 9.17], [6.556, 1.245, 11.649], [0.028, 6.51, 5.312], [10.296, 0.738, 12.015], [10.154, 7.907, 7.465], [2.718, 8.611, 9.876], [5.563, 3.87, 5.038], [4.366, 4.037, 7.337], [9.144, 3.193, 15.114], [4.326, 9.26, 6.092], [7.028, 4.199, 5.74], [8.377, 5.375, 8.478], [4.989, 6.811, 14.194], [3.38, 8.829, 8.456], [7.637, 2.713, 5.948], [7.379, 0.119, 12.478], [6.639, 9.874, 15.103], [1.472, 2.885, 6.009], [2.469, 3.681, 13.28], [1.461, 0.568, 14.074], [6.669, 9.55, 13.471], [0.607, 7.782, 6.142], [2.214, 4.315, 11.775], [0.201, 0.11, 6.263], [10.363, 0.753, 10.4], [5.949, 2.229, 12.755], [0.909, 2.191, 16.581], [7.879, 3.51, 14.117], [7.401, 8.119, 13.334], [1.792, 2.91, 7.601], [9.182, 0.542, 5.952], [4.526, 6.169, 10.787], [8.192, 2.335, 9.285], [9.522, 5.233, 7.362], [5.492, 0.604, 10.657], [9.708, 2.064, 9.697], [10.381, 8.952, 8.698], [7.81, 1.194, 6.448], [5.103, 0.162, 6.485], [3.623, 8.076, 7.031], [8.111, 6.652, 9.254], [7.438, 2.138, 10.67], [5.194, 0.178, 8.092], [0.514, 9.245, 5.428], [6.644, 5.122, 7.035], [0.252, 3.848, 5.536], [9.777, 5.136, 5.774], [6.319, 3.036, 14.097], [8.56, 2.365, 16.401], [8.309, 4.967, 5.053], [0.327, 1.669, 19.286], [5.441, 8.428, 22.137], [5.442, 5.709, 21.952], [1.944, 6.963, 23.534], [1.944, 5.71, 21.952], [3.269, 3.967, 15.907], [8.769, 5.524, 19.73], [5.439, 1.708, 23.526], [7.313, 6.9, 19.849], [3.689, 0.415, 23.89], [3.488, 9.546, 20.183], [7.19, 9.546, 22.423], [0.192, 4.301, 22.44], [1.938, 3.183, 22.144], [6.603, 8.559, 18.939], [7.188, 2.855, 23.96], [8.938, 1.708, 23.528], [8.941, 3.186, 22.147], [7.387, 9.819, 20.231], [3.782, 2.984, 17.885], [9.13, 9.972, 18.035], [7.19, 8.11, 23.956], [1.934, 0.459, 21.939], [8.945, 5.714, 21.959], [8.938, 0.461, 21.939], [1.943, 8.43, 22.136], [1.875, 4.083, 18.317], [0.189, 2.854, 23.962], [5.439, 0.457, 21.938], [4.948, 7.423, 19.394], [3.691, 4.298, 22.433], [2.05, 0.377, 19.781], [0.106, 4.652, 20.302], [5.569, 5.536, 19.82], [3.693, 8.111, 23.955], [1.882, 5.479, 19.831], [5.047, 0.588, 16.187], [8.918, 6.278, 16.425], [2.046, 6.457, 14.186], [3.703, 4.773, 20.27], [5.442, 6.962, 23.535], [5.422, 4.372, 13.965], [9.789, 6.674, 18.445], [5.199, 9.461, 17.615], [7.188, 0.413, 23.895], [3.694, 5.666, 23.907], [3.128, 1.946, 19.39], [9.972, 8.058, 16.335], [9.789, 4.529, 15.78], [3.692, 9.546, 22.419], [7.156, 4.384, 20.347], [4.024, 7.057, 16.914], [7.192, 5.667, 23.913], [1.89, 7.227, 19.002], [8.942, 8.432, 22.145], [0.182, 9.719, 20.236], [9.014, 0.503, 19.776], [5.442, 3.182, 22.141], [0.199, 5.667, 23.916], [1.938, 1.708, 23.527], [3.339, 1.469, 16.608], [7.099, 3.002, 17.71], [3.6, 5.156, 14.421], [3.936, 9.322, 15.414], [0.193, 9.548, 22.421], [0.186, 0.413, 23.896], [8.944, 6.965, 23.541], [3.455, 8.4, 18.322], [7.191, 4.3, 22.438], [8.114, 2.12, 19.106], [3.689, 2.856, 23.956], [0.196, 8.111, 23.954], [5.385, 4.275, 18.201], [3.39, 9.856, 13.672], [0.584, 6.861, 13.054], [9.621, 6.422, 14.051], [8.663, 9.528, 16.106], [0.182, 8.523, 18.29], [5.523, 7.798, 15.988], [2.259, 2.235, 15.028], [0.174, 3.1, 17.987], [0.904, 5.31, 11.897], [1.88, 9.696, 18.067], [7.168, 6.353, 15.397], [5.136, 9.449, 12.94], [9.422, 10.345, 14.469], [10.206, 2.382, 14.158], [3.34, 9.999, 10.453], [7.377, 8.028, 17.181], [1.36, 1.09, 9.853], [5.532, 1.712, 17.856], [6.042, 2.295, 15.499], [6.719, 6.29, 13.393], [8.059, 4.884, 17.863]]}, "structure_after_r2SCAN": {"cell_angstrom": [10.5, 10.5, 29.0], "elements": "Si O O Si O O O O O O O O O O Si O O O O Si O Si O Si O O O Si O O Si O Si Si O O O O O Si O O Si Si Si Si Si O O O O O O Si Si O O O Si Si Si Si O O O O O O Si Si O O O O O Hf O O Hf Hf O O O Hf Hf O Hf O Hf O O Hf O O O O O O O O O O Hf Hf O Hf O Hf Hf Hf O O Hf O O O O O O O O Hf O O O O O O Hf O O Hf O Hf Hf O Hf O Hf Hf Hf O O O O Te Te O Sc Sc Sc Sc Te O O O O O O O O O O O Te O", "tags": "0110000011001011011111110101001001100110111010111110011011000011000001101222211212122212221112222212212111211111211122111211212112221111222121221111111111111111111111", "positions_angstrom": [[5.218, 5.362, 7.803], [3.301, 7.274, 10.525], [7.968, 3.887, 8.89], [4.324, 3.213, 5.915], [1.137, 1.319, 5.73], [6.629, 0.207, 5.933], [0.399, 10.289, 7.884], [4.559, 6.758, 7.244], [1.994, 3.505, 10.351], [4.027, 0.872, 14.012], [2.836, 3.386, 5.273], [2.194, 7.564, 6.46], [1.116, 8.415, 9.667], [7.838, 1.337, 8.05], [2.107, 2.377, 9.178], [3.706, 5.036, 11.614], [4.456, 1.588, 6.043], [9.528, 9.83, 9.774], [5.75, 6.764, 11.422], [10.425, 0.624, 13.474], [5.067, 5.431, 9.378], [4.383, 0.472, 9.51], [3.633, 1.849, 9.131], [6.535, 1.316, 11.634], [0.028, 6.51, 5.312], [10.292, 0.553, 11.856], [10.154, 7.907, 7.465], [2.713, 8.615, 9.874], [5.563, 3.87, 5.038], [4.366, 4.037, 7.337], [9.128, 2.961, 14.908], [4.326, 9.26, 6.092], [7.028, 4.199, 5.74], [8.349, 5.375, 8.452], [5.035, 6.796, 13.902], [3.38, 8.829, 8.456], [7.637, 2.713, 5.948], [7.327, 0.166, 12.464], [6.621, 9.583, 14.9], [1.472, 2.885, 6.009], [2.453, 3.578, 13.242], [1.511, 0.465, 13.826], [6.655, 9.415, 13.238], [0.607, 7.782, 6.142], [2.272, 4.26, 11.785], [0.201, 0.11, 6.263], [10.351, 0.715, 10.277], [5.9, 2.345, 12.678], [0.859, 1.842, 16.197], [7.802, 3.501, 14.119], [7.459, 8.027, 12.987], [1.792, 2.91, 7.601], [9.182, 0.542, 5.952], [4.471, 6.148, 10.73], [8.202, 2.342, 9.272], [9.522, 5.233, 7.362], [5.488, 0.683, 10.628], [9.732, 2.068, 9.624], [10.381, 8.952, 8.698], [7.81, 1.194, 6.448], [5.103, 0.162, 6.485], [3.623, 8.076, 7.031], [8.07, 6.657, 9.213], [7.492, 2.157, 10.679], [5.194, 0.178, 8.092], [0.514, 9.245, 5.428], [6.644, 5.122, 7.035], [0.252, 3.848, 5.536], [9.777, 5.136, 5.774], [6.241, 3.021, 14.101], [8.585, 2.046, 16.15], [8.309, 4.967, 5.053], [0.311, 1.188, 18.916], [5.384, 7.937, 21.749], [5.385, 5.218, 21.565], [1.887, 6.472, 23.146], [1.886, 5.219, 21.565], [3.216, 3.711, 15.908], [8.698, 5.128, 19.369], [5.382, 1.217, 23.138], [7.198, 6.47, 19.561], [3.632, -0.076, 23.503], [3.425, 9.012, 19.76], [7.133, 9.055, 22.035], [0.134, 3.81, 22.052], [1.881, 2.692, 21.756], [6.465, 8.126, 18.677], [7.13, 2.364, 23.572], [8.881, 1.217, 23.14], [8.884, 2.695, 21.759], [7.357, 9.379, 19.861], [3.745, 2.626, 17.775], [9.2, 9.652, 17.654], [7.133, 7.619, 23.568], [1.877, -0.032, 21.551], [8.888, 5.223, 21.571], [8.88, -0.03, 21.552], [1.886, 7.939, 21.748], [1.779, 3.565, 18.073], [0.132, 2.364, 23.574], [5.382, -0.034, 21.55], [4.813, 6.898, 18.92], [3.634, 3.807, 22.045], [2.0, -0.078, 19.423], [0.029, 4.25, 19.933], [5.513, 5.101, 19.467], [3.635, 7.62, 23.567], [1.808, 5.033, 19.462], [5.002, 0.318, 16.006], [8.921, 5.941, 16.099], [1.958, 6.318, 14.282], [3.64, 4.262, 19.837], [5.385, 6.471, 23.147], [5.331, 4.333, 14.187], [9.706, 6.316, 18.124], [5.103, 9.047, 17.312], [7.13, -0.078, 23.507], [3.637, 5.176, 23.52], [3.119, 1.472, 19.227], [9.964, 7.706, 15.997], [9.899, 4.214, 15.608], [3.635, 9.055, 22.031], [7.113, 3.918, 19.938], [4.022, 6.561, 16.348], [7.135, 5.176, 23.525], [1.852, 6.724, 18.496], [8.885, 7.942, 21.757], [0.139, 9.226, 19.868], [8.991, 0.076, 19.418], [5.384, 2.691, 21.753], [0.142, 5.176, 23.528], [1.88, 1.217, 23.139], [3.313, 1.19, 16.427], [7.058, 2.638, 17.441], [3.63, 5.281, 14.81], [3.873, 9.09, 15.18], [0.136, 9.057, 22.033], [0.129, -0.078, 23.508], [8.887, 6.474, 23.153], [3.355, 7.967, 17.916], [7.134, 3.809, 22.05], [8.135, 1.702, 18.776], [3.632, 2.365, 23.568], [0.139, 7.62, 23.567], [5.367, 3.899, 17.845], [3.381, 9.693, 13.454], [0.578, 6.723, 13.083], [9.566, 6.027, 13.845], [8.679, 9.212, 15.798], [0.135, 8.129, 17.938], [5.637, 7.646, 15.678], [2.366, 2.122, 14.798], [0.081, 2.637, 17.64], [0.999, 5.323, 11.838], [1.84, 9.281, 17.681], [7.211, 6.33, 15.065], [5.13, 9.321, 12.707], [9.522, 10.068, 14.252], [10.044, 2.176, 13.834], [3.363, 9.994, 10.452], [7.36, 7.762, 16.983], [1.367, 1.053, 9.791], [5.524, 1.304, 17.702], [6.051, 2.058, 15.397], [6.703, 6.23, 13.082], [7.984, 4.544, 17.488]]}, "run_times": ["melt and quench of 2 cells with the learned potential PET-MAD, 64 runs (166 atoms): 2,055 to 4,814 s each on 4 vCPUs (AMD EPYC, Intel Xeon).", "r²SCAN relaxation, 128 runs (166 atoms): 116 to 928 s each on 16 vCPUs (AMD EPYC, Intel Xeon).", "HSE06 single point, 4 runs (166 atoms): 445 to 542 s each on 16 vCPUs (AMD EPYC)."]}